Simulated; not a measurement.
{"formula": "InPS4", "space_group": "I-4", "property": "an insulator's optical gap, which is its quasiparticle gap less the exciton's binding", "method": {"name": "G₀W₀ with the Bethe–Salpeter equation, starting from the crystal as relaxed in r²SCAN", "program": "dft", "as_run": ["Optical gap by G₀W₀ and the Bethe–Salpeter equation, in the DFT code, from r²SCAN's states on its structure from r²SCAN. Spin–orbit coupling, phonons and the ions' screening are left out."], "by_quantity": ["optical gap: G₀W₀ and the Bethe–Salpeter equation, for the lowest exciton, which may be dark or indirect; estimated for the indirect exciton, with the direct one at 3.78 eV"], "in_general": "The lowest singlet exciton's binding energy is taken off G₀W₀'s gap from r²SCAN, which copper can make 1 eV too low. Spin–orbit coupling, phonons and the ions' screening are left out. The result missed 45 measured optical gaps above 3 eV by 0.4 eV on average, against HSE06's 0.8. It was 0.3 eV too high in d⁰ and f⁰ oxides under 5 eV, probably partly because our basis is incomplete, and averaged 0.3 too low above 5 eV. The DFT code calculates the quasiparticle levels and solves the equation. Our own scripts extrapolate both in k-points and basis, subtract the binding from the gap, and use the Wannier–Mott formula for an exciton that is too wide.", "caveats": ["No parameter was fitted to measurement, but r²SCAN is G₀W₀'s usual start here because it came nearest to measured gaps in tests, which may have included this crystal."]}, "notes": ["Optical gap by G₀W₀ and the Bethe–Salpeter equation, in the DFT code, from r²SCAN's states on its structure from r²SCAN. Spin–orbit coupling, phonons and the ions' screening are left out."], "structure": {"cell": {"a": 5.757, "c": 9.043}, "sites": [["In", "2a", 0, 0, 0], ["P", "2c", 0, 0.5, 0.25], ["S", "8g", 0.1953, 0.2688, 0.3693]], "relaxed_in": "r²SCAN", "starting_structure": "a measured one from the Crystallography Open Database"}, "values": {"optical_gap_by_G₀W₀_and_the_Bethe–Salpeter_equation_in_eV": "3.61 (estimated for the indirect exciton, with the direct one at 3.78 eV)", "energy_of_the_lowest_direct_exciton_by_G₀W₀_and_the_Bethe–Salpeter_equation_in_eV": 3.78, "excess_of_the_least_direct_gap_over_the_band_gap_by_G₀W₀_before_the_exciton_in_eV": 0.17, "binding_energy_of_the_exciton_that_the_optical_gap_counts_in_eV": 0.34, "band_gap_by_G₀W₀_before_the_exciton_in_eV": 3.95, "is_found_to_have_a_dark_or_weak_lowest_exciton_with_no_bright_line_within_0.4_eV_(counted_as_no_if_its_brightness_isn't_calculated)": false}, "notes_on_the_results": {"notes": ["Band gap by G₀W₀: 3.95 eV, indirect, from the zone-boundary point k = (0.5, 0.5, 0) to Γ. The least direct gap is 4.12 eV, at the zone-boundary point k = (0.5, 0.5, 0). Here k is in the reciprocal axes of the conventional cell.", "On r²SCAN's bands, all moved by one shift, the equation binds the lowest singlet exciton by 0.35 eV below the least direct gap, with an electronic permittivity of 4.66 in the random-phase approximation, after numerical corrections to the 0.34 and 0.33 eV that meshes of 216 and 512 k-points give. On G₀W₀'s own levels, by a run on a coarse mesh, that becomes 0.34 eV.", "The lowest singlet is dark, with an oscillator strength under 0.0001 per nm³. It sets the optical gap all the same, since it can still absorb a little, by itself or with a phonon. The first bright line lies about 55 meV above it.", "Optical gap: 3.61 eV, with a numerical error of about 0.06 eV. That is an estimate of the indirect exciton's energy. Only the direct exciton is calculated, which lies at 3.78 eV, and the indirect one is taken to be bound as strongly. A compact exciton gains less from an indirect gap, so the real edge may lie somewhat higher. Light makes an indirect exciton only with a phonon, so absorption begins weakly.", "Spin–orbit coupling changes r²SCAN's gap by under 0.02 eV, which isn't included."], "on_the_method": {"caveats": ["Optical gap: 3.61 eV, with a numerical error of about 0.06 eV. That is an estimate of the indirect exciton's energy."], "uncertainty_of_the_calculation": {"optical gap": "0.06 eV"}}}, "run_times": {"this_calculation": ["G₀W₀@r²SCAN quasiparticle energies with their ground state, 6 runs (6 atoms): from 5 s (4 k-points, 361 bands, 100 eV screening cutoff) to 23 s (4 k-points, 1,451 bands, 260 eV screening cutoff) on 4 vCPUs (AMD EPYC), summing to 70 s.", "r²SCAN single point with band energies, 4 runs (6 atoms): from 4 s (4×4×4 k-mesh, bands at 6 k-points) to 9 s (245 k-points, bands at 53 k-points) on 4 vCPUs (AMD EPYC), summing to 26 s.", "r²SCAN DFPT permittivity and Born charges with their ground state (6 atoms, 144 k-points, 288-point k-mesh for the field's response in a reduced basis, 1,152-point k-mesh for the sum of the electric susceptibility): 2.3 min on 16 vCPUs (Intel Xeon).", "BSE@r²SCAN singlet and triplet excitons with their ground state and RPA screening, 5 runs (6 atoms): from 4 s (32 k-points, 5 valence and 3 conduction bands, 120 empty bands in the screening, 50 eV screening cutoff) to 12 min (8×8×8 k-mesh, 5 valence and 3 conduction bands, 120 empty bands in the screening, 50 eV screening cutoff) on 16 vCPUs (AMD EPYC), summing to 13 min.", "BSE@G₀W₀@r²SCAN singlet exciton with its quasiparticle energies and ground state (6 atoms, 6×6×6 k-mesh, 5 valence and 3 conduction bands, 340 empty bands in the screening, 100 eV screening cutoff): 13 min on 16 vCPUs (AMD EPYC).", "r²SCAN+SOC single point with band energies (6 atoms, 4×4×4 k-mesh, with a search for the band edges over many further k-points): 6 s on 16 vCPUs (Intel Xeon).", "Together these used 7.7 vCPU-hours."]}}